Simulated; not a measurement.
{"formula": "Ag5InF8", "space_group": "C2/m", "property": "band gap under pressure", "method": {"name": "r²SCAN, from cells of slightly less and more volume with the shape and atoms relaxed, at 0 K", "program": "dft", "known_error": "In our tests of r²SCAN on nine mostly stiff crystals without moments, the gap's dE/d ln V was on average 1.0 eV from the measured one and its dE/dP 7 meV per GPa, though a soft crystal's error per GPa can be many times that."}, "notes": ["The remaining notes are on the crystal's structure and ground state.", "r²SCAN puts Cu's and Ag's filled d levels too high, so such a compound's gap is typically 1 to 2 eV too narrow, and can close."], "caution": "Some of these results are doubtful; see the notes after them.", "structure": {"cell": {"a": 9.664, "b": 7.501, "c": 7.235, "beta": 123.35}, "sites": [["Ag", "2a", 0, 0, 0], ["Ag", "4e", 0.25, 0.25, 0], ["Ag", "4i", 0.3977, 0, 0.5967], ["In", "2c", 0, 0, 0.5], ["F", "4i", 0.2465, 0, 0.7699], ["F", "4i", 0.2899, 0, 0.2132], ["F", "8j", 0.0499, 0.1884, 0.332]], "relaxed_in": "r²SCAN", "starting_structure": "a calculated one from the Alexandria database"}, "values": {"gap_slope_with_pressure_meV_per_GPa": 12.6, "gap_slope_with_log_volume_eV": -0.52, "least_direct_gap_slope_with_log_volume_eV": -0.57, "hydrostatic_bulk_modulus_GPa": 41.5}, "ground_state": {"method": "r²SCAN", "program": "dft", "energy_above_hull_meV_per_atom": 42, "band_gap_eV": 0.9, "magnetic_order": "none"}, "notes_on_the_results": {"notes": ["With 2% less and more volume (steps of 0.02 in ln V), and the shape and atoms relaxed, the pressure changes by +0.91 and −0.75 GPa, which is a bulk modulus of 41.5 GPa. Each 1% of volume changes a by 0.66%, b by 0.09% and c by −0.15%, and the angles too.", "The r²SCAN gap changes by +12 meV when squeezed and by −9 meV when stretched, so dE/d ln V is −0.52 eV and dE/dP is 12.6 meV per GPa.", "The least direct gap changes by +13 meV when squeezed and by −9 meV when stretched, so its dE/d ln V is −0.57 eV and its dE/dP is 13.7 meV per GPa.", "A slope of under 1 eV in the volume is within the method's error, so even its sign is unsure.", "The remaining notes are on the crystal's structure and ground state.", "Another structure of this formula, one built by analogy with a form of ErAg₅F₈, in space group I-4, lies 28 meV per atom below the crystal."]}, "run_times": {"this_property": ["r²SCAN relaxation in a fixed cell, 9 runs (14 atoms, 180 k-points): from 9 s (1 step) to 20 s (4 steps) on 16 vCPUs (AMD EPYC), summing to 2.4 min.", "r²SCAN single point with band energies, 3 runs (14 atoms, 100 k-points): from 7 s (bands at 46 k-points) to 8 s (bands at 45 k-points) on 16 vCPUs (AMD EPYC), summing to 23 s.", "Together these used 45 vCPU-minutes."]}}